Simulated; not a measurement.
{"title": "an adsorbed MoOCl taking Cl from the terrace, and leaving as MoOCl₂, on Mo(110) with 1 Cl on the cell's terrace", "sort": "a metal adatom's uptake of a ligand, and its desorption", "process": "chemical etching, by neutral molecules or atoms in a vacuum, with no ions, light or solvent", "equation": "*MoOCl + *Cl → MoOCl₂(g)", "notation": "A star marks an atom or group that is bound to the metal, and (g) one molecule in the gas. The adatom is written with every ligand that touches it, whether or not that also touches the terrace.", "surface": "Mo(110), with one Mo adatom as *MoOCl, and 1 further Cl on the terrace in each cell (0.9 per nm²). A learned potential relaxed 240 arrangements, and DFT 3 of the lowest that have just those ligands on the adatom, a further Cl near it and a whole terrace. The lowest that kept those ligands and the terrace in DFT began the search for paths. But the energies count from a form that r²SCAN+rVV10 puts about 0.09 eV lower. It came from a later check, which compared the minima that DFT had already met with any new ones that a learned potential proposed and DFT relaxed, with the further Cl at any distance. Another may be lower still.", "series": [{"series": "A metal's adatom takes a ligand from the terrace and desorbs (the element that it takes: Cl; the atoms of that element that it already has: 1; its other ligands, which are O atoms: 1; the atoms of that element on the cell's terrace: 1)", "what_changes": "the metal and its face", "here": "Mo on Mo(110)"}, {"series": "A metal's adatom takes a ligand from the terrace and desorbs (the metal and its face: Mo on Mo(110); the atoms of that element that it already has: 1; its other ligands, which are O atoms: 1; the atoms of that element on the cell's terrace: 1)", "what_changes": "the element that it takes", "here": "Cl"}, {"series": "A metal's adatom takes a ligand from the terrace and desorbs (the metal and its face: Mo on Mo(110); the element that it takes: Cl; its other ligands, which are O atoms: 1; the atoms of that element on the cell's terrace: 1)", "what_changes": "the atoms of that element that it already has", "here": 1}, {"series": "A metal's adatom takes a ligand from the terrace and desorbs (the metal and its face: Mo on Mo(110); the element that it takes: Cl; the atoms of that element that it already has: 1; the atoms of that element on the cell's terrace: 1)", "what_changes": "its other ligands, which are O atoms", "here": 1}, {"series": "A metal's adatom takes a ligand from the terrace and desorbs (the metal and its face: Mo on Mo(110); the element that it takes: Cl; the atoms of that element that it already has: 1; its other ligands, which are O atoms: 1)", "what_changes": "the atoms of that element on the cell's terrace", "here": 1}], "method": {"slab": "The slab was cut from the bulk crystal, with 4 atomic layers. The lowest 2 are held at the bulk's places. For this record DFT relaxed all but the 32 held atoms of the slab's 68 (Mo₆₅OCl₂), in a periodic cell of 10.89 by 10.89 Å at 109° (1.12 nm²) that is 22.5 Å high.", "dft": "Plane-wave PAW DFT, with a cutoff of 540 eV (around which the plane waves fade out), a 3×3 mesh of k-points centred on Γ, Gaussian smearing of 0.2 eV and a dipole correction. Each gas is one molecule in a box, at the same cutoff. Structures were converged on r²SCAN+rVV10's own forces, to 0.03 eV/Å unless a doubt says otherwise, by our optimiser, in which a learned potential only chooses the next point. Each energy is then a single point with a search for lower electronic states, magnetic ones included. The values in rev-vdW-DF2 and RPBE are such single points on r²SCAN+rVV10's structures, and not those methods' own minima or saddles. RPBE has no dispersion term, so can put a state that dispersion binds, as it does a large adsorbed molecule, far too high.", "search": "Paths were searched with the potential PET-MAD (PET-MAD-S 1.6, learned from r²SCAN without spin), with D3(BJ) added. From 2 choices of reacting atoms it relaxed 283 poses with the bonds half made, tried to climb from 4 of them to saddles, and drove the bonds from 30 other starts, and found 30 paths, repeats included. The choices were of these sorts: with Cl pulled along the terrace; with Cl pulled off the terrace. 3 of the lowest paths were then tried in DFT. A path, or another reaction altogether, may exist. Beside those counts, a second search from 21 new starts, with another learned potential, offered DFT no further path.", "zero_point_terms": "They are harmonic, from the vibrations of 8 atoms at and around the reacting bonds, with all the others held.", "warnings": "The optimiser's points go through the program's interface for dynamics, which can warn of a trajectory's energy whenever the search jumps to an unrelated structure. A real change of electronic state at a given structure shows against its single point, and is then listed as a doubt."}, "known_errors": ["This sort of step hasn't been checked against measurements. In a related check of 14 measured bonds of H, O, Cl and I atoms to metals, r²SCAN+rVV10 overbound by a mean 12% (28% in the four with a halogen), where RPBE erred by 5%.", "In 25 such steps whose site and path were searched again, from other seeds and harder, the barrier moved by a mean 0.09 eV (16%). It fell by 0.1 to 0.2 eV in four, and rose by 0.1 to 0.5 eV in six. ", "Energies are electronic ones, extrapolated to no smearing, with no zero-point, thermal or entropy terms and no spin–orbit coupling. They hold for this slab and coverage, and the slab's size wasn't varied for this case.", "The adatom stands for one that a step edge, an ion or earlier etching has supplied, and the cost of making it isn't included. Real metals often etch through a thicker reacted layer, or as dimers and trimers, which weren't calculated."], "doubts": ["The leaving molecule has an open shell, for which semilocal DFT without spin–orbit coupling is less sure. That bears only on the energies to the gas."], "reacting_bonds": {"mechanism_searched": "The adatom binds one more Cl, which may also stay bound to the terrace. The path ends at the adsorbed MoOCl₂, if that has a minimum, and the desorption is then given only as an energy.", "bonds_to_form": ["Mo65–Cl68"], "bonds_free_to_break_or_stay": ["Mo64–Cl68", "Mo61–Cl68", "Mo60–Cl68"]}, "outcome": "No path for this step was found, so the barrier is unknown. The search ended thus: “The search hadn't ended after 540 DFT calculations.” The product is the lowest that a separate search with the potential found, relaxed by DFT.", "values": [{"quantity": "barrier", "definition": "No path was found.", "eV": null}, {"quantity": "reaction energy", "definition": "The energy of the products apart less that of the surface before the step. It's negative where the step releases energy.", "eV": {"r²SCAN+rVV10": 6.03, "rev-vdW-DF2": 5.79, "RPBE": 3.95}, "agreement": "The slab's 2 methods with dispersion agree on the sign, and span 0.24 eV, or 4% of r²SCAN+rVV10's value. RPBE, without dispersion, has the same sign as r²SCAN+rVV10.", "zero_point_term_to_add_eV": {"r²SCAN+rVV10": -0.04}}, {"quantity": "reaction energy to the lowest adsorbed product found", "definition": "The energy of the lowest adsorbed product of a separate search, to which no path was calculated, less that of the surface before the step. In it the adatom is on 4 terrace atoms, and has O at 2.17 Å (on 3 terrace atoms), Cl at 2.38 Å (on 1 terrace atom) and Cl at 2.61 Å (on 3 terrace atoms).", "eV": {"r²SCAN+rVV10": 0.71, "rev-vdW-DF2": 0.71, "RPBE": 0.69}, "agreement": "The slab's 2 methods with dispersion agree on the sign, and span 0.00 eV, or 0% of r²SCAN+rVV10's value. RPBE, without dispersion, has the same sign as r²SCAN+rVV10."}, {"quantity": "desorption energy from the lowest adsorbed product found", "definition": "The energy of the products apart less that of this adsorbed product. No barrier to it was searched for.", "eV": {"r²SCAN+rVV10": 5.32, "rev-vdW-DF2": 5.08, "RPBE": 3.26}, "agreement": "The slab's 2 methods with dispersion agree on the sign, and span 0.24 eV, or 5% of r²SCAN+rVV10's value. RPBE, without dispersion, has the same sign as r²SCAN+rVV10."}], "states": {"about": "All of these are r²SCAN+rVV10's, unless a key names another method. An atom's number is its place in the cell, and a bonded neighbour is any atom within about 1.3 times the sum of the covalent radii, which at a saddle can be a mere contact. Energies count from the surface before the step, with any arriving gas far away. Atoms' moments are Hirshfeld's. Where a molecule has no bound empty level, its LUMO is a state of its box. A d band's centre is taken from 10 eV below the Fermi level to 5 eV above. The dipole is the whole cell's, and is positive where its positive end is on top.", "in_order": [{"state": "the surface before the step", "is": "a minimum", "energy_eV": 0.0, "lengths_Å": {"Mo65–Cl68": 4.74, "Mo64–Cl68": 3.51, "Mo61–Cl68": 2.57, "Mo60–Cl68": 2.57}, "bonded_neighbours_Å": {"Mo60": "Cl68 2.57, 10 Mo at 2.66 to 3.19", "Mo61": "Cl68 2.57, 10 Mo at 2.58 to 3.18", "Mo64": "10 Mo at 2.65 to 3.17", "Mo65": "O66 2.10, Cl67 2.38, Mo53 2.41, Mo52 2.46, Mo56 2.74, Mo49 3.03", "Cl68": "Mo57 2.50, Mo60 2.57, Mo61 2.57"}, "bader_charges_e": {"Mo60": 0.12, "Mo61": 0.09, "Mo64": -0.02, "Mo65": 0.54, "Cl68": -0.64}, "work_function_eV": 4.44, "d_band_centres_from_the_fermi_level_eV": {"Mo60": -0.44, "Mo61": -0.42, "Mo64": -0.41, "Mo65": -0.24}, "dipole_e_Å": 0.23}, {"state": "the surface after the step", "is": "a minimum", "bonded_neighbours_Å": {"Mo60": "10 Mo at 2.65 to 3.14", "Mo61": "10 Mo at 2.65 to 3.15", "Mo64": "10 Mo at 2.65 to 3.14"}, "bader_charges_e": {"Mo60": -0.07, "Mo61": -0.07, "Mo64": -0.07}, "work_function_eV": 4.74, "dipole_e_Å": 0.08}, {"state": "the leaving gas", "is": "a molecule of MoOCl₂", "lengths_Å": {"Mo65–Cl68": 2.27}, "bonded_neighbours_Å": {"Mo65": "O66 1.66, Cl67 2.27, Cl68 2.27", "Cl68": "Mo65 2.27"}, "bader_charges_e": {"Mo65": 1.86, "Cl68": -0.55}, "moments_muB": {"molecule": 2.0, "Mo65": 1.88}, "homo_lumo_gap_eV": {"r²SCAN+rVV10": 1.97}}]}, "structures": {"about": "Positions in Å of the reacting groups and the atoms that hold them, with the vacuum along +z. The minima and saddles are r²SCAN+rVV10's. The slab is periodic in its plane, so two bonded atoms may be printed a cell apart.", "the surface before the step": "Mo49 3.54 5.19 12.68; Mo52 4.54 2.60 12.62; Mo53 6.43 5.12 12.55; Mo54 5.40 7.64 12.68; Mo56 7.27 2.51 12.72; Mo57 9.04 5.20 12.62; Mo60 10.02 2.54 12.61; Mo61 0.97 5.13 12.64; Mo64 1.87 2.54 12.60; Mo65 5.62 3.86 14.45; O66 5.06 5.83 13.98; Cl67 7.20 2.30 15.29; Cl68 10.35 4.22 14.52", "the surface after the step": "Mo49 14.52 5.13 12.59; Mo52 4.54 2.57 12.59; Mo53 6.35 5.13 12.59; Mo54 9.08 -2.57 12.59; Mo56 7.26 2.57 12.59; Mo57 9.08 5.13 12.59; Mo60 9.98 2.57 12.59; Mo61 11.80 5.13 12.59; Mo64 12.71 2.57 12.58"}, "run_times": ["search for an adatom's site with the learned potential PET-MAD and D3(BJ), 2 runs (68 atoms): 743 to 842 s each on 16 vCPUs (AMD EPYC).", "r²SCAN+rVV10 relaxation, with the learned potential PET-MAD choosing the steps, 9 runs (64 to 68 atoms): 128 to 375 s each on 16 vCPUs (AMD EPYC, AMD EPYC 9755, Intel Xeon).", "r²SCAN+rVV10 single point, with a search for lower electronic states, 9 runs (64 to 68 atoms): 469 to 1,686 s each on 16 vCPUs (AMD EPYC, Intel Xeon, Intel Xeon 6975P-C).", "r²SCAN+rVV10 relaxations of a molecule in the DFT code, from several shapes and spins (4 atoms): 1,025 s on 8 vCPUs (Intel Xeon).", "search for the step's paths with the learned potential PET-MAD and D3(BJ), 2 runs (68 atoms): 872 to 1,913 s each on 16 vCPUs (AMD EPYC).", "starts for a second search with the learned potential PET-MAD and D3(BJ), 2 runs (68 atoms): 151 to 164 s each on 8 vCPUs (AMD EPYC, Intel Xeon).", "searches for saddles and their ends with a learned potential, and not DFT, 2 runs (68 atoms): 87 to 103 s each on one shared H100.", "r²SCAN+rVV10 search for saddles and their ends in the DFT code, with the learned potential PET-MAD choosing the steps, 2 runs (68 atoms): 32,528 to 42,410 s each on 16 vCPUs (AMD EPYC, Intel Xeon).", "search for the lowest product with the learned potential PET-MAD and D3(BJ) (68 atoms): 140 s on 16 vCPUs (AMD EPYC).", "r²SCAN+rVV10 relaxation of a molecule in the DFT code, with the learned potential PET-MAD choosing the steps, 2 runs (4 atoms): 99 to 234 s each on 8 vCPUs (AMD EPYC, Intel Xeon).", "r²SCAN+rVV10 single point of a molecule in the DFT code, with a search for lower electronic states, 2 runs (4 atoms): 64 to 143 s each on 8 vCPUs (AMD EPYC, Intel Xeon).", "rev-vdW-DF2 single point of a molecule in the DFT code, with a search for lower electronic states (4 atoms): 143 s on 8 vCPUs (Intel Xeon).", "RPBE single point of a molecule in the DFT code, with a search for lower electronic states (4 atoms): 81 s on 8 vCPUs (Intel Xeon).", "rev-vdW-DF2 single point, with a search for lower electronic states, 3 runs (64 to 68 atoms): 518 to 889 s each on 16 vCPUs (AMD EPYC 9755, Intel Xeon).", "RPBE single point, with a search for lower electronic states, 3 runs (64 to 68 atoms): 360 to 711 s each on 16 vCPUs (AMD EPYC 9755, Intel Xeon).", "r²SCAN+rVV10 force constants by finite differences in the DFT code, 2 runs (64 to 68 atoms): 703 to 3,148 s each on 16 vCPUs (AMD EPYC, AMD EPYC 9755).", "r²SCAN+rVV10 force constants by finite differences in the DFT code (4 atoms): 528 s on 8 vCPUs (Intel Xeon)."]}